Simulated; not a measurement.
{"stack_from_the_bottom_up": "Ir(111) | about 10 Å of melt-quenched TiN | Ir(111)", "subject": "The electrical resistance and the adhesion of a thin melt-quenched film between two conductors, as at the floor of a via in a chip's wiring.", "series": ["Conductors on both sides of about 10 Å of melt-quenched TiN (what changes is the conductor)", "Films of melt-quenched TiN between two crystals of Ir(111) (what changes is the film's thickness)", "Liners between two crystals of Ir(111) (what changes is the liner, which is one sheet, a film of about 1 nm, or a few such films)"], "method": {"structure": "Plane-wave PAW r²SCAN in our DFT code, at 0 K, with a smooth cutoff centred on 570 eV and no spin–orbit coupling. The slab has 190 atoms and 77 Å², with vacuum beyond it and a dipole correction. Its crystals share one plane lattice, at which each bulk was relaxed along the normal. Each lead's outer planes keep that bulk's spacing, and the upper ones move as one block. The rest was relaxed with 12 k-points in the plane and 0.2 eV of Gaussian smearing, without spin.", "search": "The film's atoms were placed at random and heated to 4750 K between frozen leads, at a chosen density, on the learned potential PET-MAD-XS. It was cooled at once or within up to 7 ps (with every mass set to 40 u), and then briefly warmed to 700 K with the leads and its thickness free. Of 45 such quenches, PET-MAD picked the lowest that kept both leads whole and were nowhere much ordered, or else the least ordered. r²SCAN relaxed 3, which can order one further, and its lowest is given. So they're small samples of a very fast quench, chosen against order, and neither the film's lowest form nor a deposited film.", "resistance": "Landauer transmission at zero bias between two semi-infinite perfect crystals, from plane-wave PAW DFT in our DFT code, in r²SCAN, PBEsol, LAK (the meta-GGA of Lebeda, Aschebrock and Kümmel) and PBEsol+SOC (with spin–orbit coupling), all on one structure. The junction's potential comes from a slab of 310 atoms, with about 15 Å or more of each crystal, k-points that span 38 Å or more, a Gaussian smearing of 0.1 eV and no search for lower electronic states. Each crystal's potential comes from a bulk run of its own. The plane waves fade out smoothly around 570 eV in r²SCAN, 480 eV in PBEsol, 570 eV in LAK and 480 eV in PBEsol+SOC. The conductance per area, G, is averaged over the electrons' energies at 300 K, with the atoms at rest, and is summed over 74 inequivalent k-points in r²SCAN, on a fixed mesh of 12×12. With G₁ and G₂ the perfect crystals' ballistic conductances, the specific resistance is 1/G − (1/G₁ + 1/G₂)/2, a formula that takes the arriving electrons' directions to be randomised. 1 fΩ m² is 10⁻¹⁵ Ω m².", "adhesion": "The stack is parted at the weakest rigid cut that was found, which may run through the film, along one of its faces or just inside a lead. The rigid work of separation leaves each half's atoms as they were. The potentials ranked 65 partings, and r²SCAN their best 3. The relaxed work is the same cut's, and is lowered by any energy that the quenched film frees by rearranging, so that cut or another may relax to much less. The whole film is also parted rigidly from each lead, which strips off any of its light atoms that have bonded to that lead, and can leave one with no neighbour. Each half keeps the stack's plane lattice, and for the relaxed work was shaken and relaxed by r²SCAN, with no search for reconstructions. The energies are single points with 24 k-points and 0.15 eV of smearing, extrapolated to none, each with a search for lower electronic states, which tries other magnetic orders in r²SCAN only. PBEsol and RPBE use r²SCAN's structures, scaled evenly to their own mean volume of the two leads."}, "checks_and_errors": {"resistance": "This method missed its lab check. On sharp joins of 27 pairs of elemental metals, the main method differed from the resistances measured in cold, mostly sputtered multilayers by a factor of 1.8 on average, with 16 too high, and several off by over threefold. A magnet counted by a quarter of the sum of its two spins' resistances. Without the 4 pairs that mix most in those samples the mean factor was 1.6. Where two pairs' measurements differ by over 75%, it ordered them rightly 83% of the time. Through a layer of h-BN it was many orders of magnitude under the one measurement, whose transferred sheet may not have been in clean contact. We found no usable measurement for a conducting liner, a residue or a compound's join. As a second code, SIESTA with TBtrans repeated 88 of our smaller junctions in PBEsol, on the same structures and by the same formula. Of those, 53 had a liner or residue, and 81 were drawn at random. It gave no result on 2 more. It hadn't finished 2 more. Our DFT code's whole resistance differed from SIESTA's by a median 1.9%, and by at most 17%.", "adhesion": "Works of adhesion missed our lab check, on 12 similar pairs, nearly all with Cu. Clean cells at 0 K differed from the measurements, most of which were made hot, by 99% of their size on average (10 too high).", "our_tests_of_these_stacks": "In 12 stacks without a quenched film, longer leads with refined k-points moved the resistance by under 4%, but by 9% through graphene, and in eight denser k-points moved the work by under 1%. The other samples show how much the arrangement matters. No wider repeat or slower quench was tried.", "limits": "Each sample is one small periodic patch, whose atoms are at rest. Semilocal functionals can make an oxide or a nitride conduct too well."}, "layers_in_r²SCAN": {"lower Ir": {"crystal": "fcc", "surface_cells": 12, "principal_strains_in_the_plane_percent": [0.0, 0.0], "strain_along_the_normal_percent": 0.0}, "TiN": {"atoms": {"Ti": 35, "N": 35}, "atoms_per_nm2": 91.1, "range_of_their_heights_A": 8.51}, "upper Ir": {"crystal": "fcc", "surface_cells": 12, "principal_strains_in_the_plane_percent": [0.0, 0.0], "strain_along_the_normal_percent": 0.0, "least_angle_between_its_closest_rows_and_those_of_the_crystal_below_deg": 0, "orientation": "the lower lead's"}}, "resistance": {"by_method": {"r²SCAN": {"specific_resistance_fOhm_m2": 5.17, "conductance_per_fOhm_m2": 0.1755, "perfect_crystal's_ballistic_conductance_per_fOhm_m2": 1.9, "percent_of_channels_reflected": 90.8, "change_in_the_resistance_on_every_other_k_point_percent": 0.6}, "PBEsol": {"specific_resistance_fOhm_m2": 4.5, "conductance_per_fOhm_m2": 0.1993, "perfect_crystal's_ballistic_conductance_per_fOhm_m2": 1.93, "percent_of_channels_reflected": 89.7, "change_in_the_resistance_on_every_other_k_point_percent": 0.6}, "LAK": {"specific_resistance_fOhm_m2": 5.54, "conductance_per_fOhm_m2": 0.1646, "perfect_crystal's_ballistic_conductance_per_fOhm_m2": 1.86, "percent_of_channels_reflected": 91.2, "change_in_the_resistance_on_every_other_k_point_percent": 0.2}, "PBEsol+SOC": {"specific_resistance_fOhm_m2": 4.52, "conductance_per_fOhm_m2": 0.197, "perfect_crystal's_ballistic_conductance_per_fOhm_m2": 1.81, "percent_of_channels_reflected": 89.1, "change_in_the_resistance_on_every_other_k_point_percent": 0.1}}, "range_across_methods_as_percent_of_their_mean": 21.0, "what_it_adds_to_a_via_of_10_by_10_nm_in_r²SCAN_ohm": 51.7}, "adhesion": {"the weakest cut": {"rigid_work_of_separation_J_m2": {"r²SCAN": 4.12, "PBEsol": 4.5, "RPBE": 3.33}, "relaxed_work_of_separation_J_m2": {"r²SCAN": 3.85, "PBEsol": 4.27, "RPBE": 3.12}, "where": "The cut leaves the film whole, and tears 12 Ir from the upper lead (whose planes have 12).", "work_functions_of_the_relaxed_faces_in_r²SCAN_eV": {"lower half": 5.12, "upper half": 5.53}}, "lower Ir | TiN": {"rigid_work_of_parting_the_whole_film_from_that_lead_J_m2": {"r²SCAN": 4.54, "PBEsol": 4.67, "RPBE": 3.7}}, "TiN | upper Ir": {"rigid_work_of_parting_the_whole_film_from_that_lead_J_m2": {"r²SCAN": 5.11, "PBEsol": 5.28, "RPBE": 4.31}}}, "other_samples": [{"r²SCAN_energy_over_the_given_form_J_m2": 0.025, "r²SCAN_specific_resistance_fOhm_m2": 4.02, "spin": "Unlike the given form's, its transmission has moments of up to 0.3 μB.", "r²SCAN_rigid_work_of_separation_J_m2": 4.0, "r²SCAN_relaxed_work_of_separation_J_m2": 3.62, "notes": ["The film is disordered, apart from any layering.", "The cut leaves the film whole, and tears 12 Ir from the lower lead (whose planes have 12).", "As the halves relaxed, 1 of the film's 70 atoms moved by over 0.5 Å, and the furthest went 0.8 Å."]}, {"upper_lead's_orientation": "turned by 180° about the normal from the given form's", "r²SCAN_energy_over_the_given_form_J_m2": 0.213, "r²SCAN_specific_resistance_fOhm_m2": 5.68, "r²SCAN_rigid_work_of_separation_J_m2": 3.85, "r²SCAN_relaxed_work_of_separation_J_m2": 1.89, "notes": ["The film is disordered, apart from any layering.", "The cut leaves 23 N + 23 Ti of the film below it and 12 N + 12 Ti above.", "As the halves relaxed, 24 of the film's 70 atoms moved by over 0.5 Å, and the furthest went 1.8 Å."]}], "with_copper_for_comparison": {"Cu(111) | about 10 Å of melt-quenched TiN | Cu(111)": {"specific_resistance_fOhm_m2": {"r²SCAN": 4.5, "PBEsol": 4.15, "LAK": 4.62}, "rigid_work_of_separation_J_m2": {"r²SCAN": 2.14, "PBEsol": 2.34, "RPBE": 1.53}, "notes": ["The cut parts the whole film cleanly from the lower lead."]}}, "bonds_and_charges_in_r²SCAN": {"TiN": {"its_atoms": {"Ti": {"atoms": 35, "mean_bader_charge_e": 1.81}, "N": {"atoms": 35, "mean_bader_charge_e": -1.6}}, "their_neighbours": {"N-N": {"shortest_A": 2.5}, "N-Ti": {"shortest_A": 1.82, "within_2.59_A": {"for_each_atom": 4.7, "mean_A": 2.1}}, "N-Ir": {"shortest_A": 2.04, "within_2.54_A": {"for_each_atom": 0.2, "mean_A": 2.1}}, "Ti-N": {"shortest_A": 1.82, "within_2.59_A": {"for_each_atom": 4.7, "mean_A": 2.1}}, "Ti-Ti": {"shortest_A": 2.47, "within_3.48_A": {"for_each_atom": 7.4, "mean_A": 3.01}}, "Ti-Ir": {"shortest_A": 2.35, "within_3.43_A": {"for_each_atom": 1.5, "mean_A": 2.81}}}, "the_leads'_atoms_that_it_touches_beyond_that_range": {"Ir": {"atoms": 24, "mean_bader_charge_e": -0.31}}}, "the leads' deeper relaxed planes": {"lower Ir": {"Ir": {"atoms": 24, "mean_bader_charge_e": 0.0}}, "upper Ir": {"Ir": {"atoms": 24, "mean_bader_charge_e": 0.0}}}, "net_bader_charge_e_per_nm2": {"lower Ir": -4.2, "TiN": 9.5, "upper Ir": -5.3}}, "notes": ["The film is partly ordered: in its most ordered slice of 16 heavy atoms, the strongest Bragg peak off the normal has 0.86 of a lattice's amplitude, against 0.69 for random places.", "Of its 35 N atoms, the lower lead bonds to 4 and the upper to 2.", "As the halves relaxed, none of the film's 70 atoms moved by over 0.5 Å, and the furthest went 0.1 Å."], "structure": {"about": "The relaxed slab. Its first 24 atoms and its next 24 are perfect crystal, which the lower and the upper lead continue.", "cell_A": [[9.4182, 0.0, 0.0], [-4.7091, 8.1564, 0.0], [0.0, 0.0, 44.0]], "atoms_A": [["Ir", -3.139, 5.438, 8.72], ["Ir", 1.57, 0.0, 8.72], ["Ir", 1.57, 2.719, 8.72], ["Ir", 1.57, 5.438, 8.72], ["Ir", 6.279, 0.0, 8.72], ["Ir", 6.279, 2.719, 8.72], ["Ir", -0.785, 4.078, 8.72], ["Ir", -0.785, 6.797, 8.72], ["Ir", 3.924, 1.359, 8.72], ["Ir", 3.924, 4.078, 8.72], ["Ir", 3.924, 6.797, 8.72], ["Ir", -0.785, 1.359, 8.72], ["Ir", -3.924, 6.797, 6.5], ["Ir", 0.785, 1.359, 6.5], ["Ir", 0.785, 4.078, 6.5], ["Ir", 0.785, 6.797, 6.5], ["Ir", 5.494, 1.359, 6.5], ["Ir", 5.494, 4.078, 6.5], ["Ir", -1.57, 5.438, 6.5], ["Ir", 3.139, 0.0, 6.5], ["Ir", 3.139, 2.719, 6.5], ["Ir", 3.139, 5.438, 6.5], ["Ir", 7.849, 0.0, 6.5], ["Ir", -1.57, 2.719, 6.5], ["Ir", -0.182, 1.376, 34.277], ["Ir", -0.182, 4.095, 34.277], ["Ir", -0.182, 6.814, 34.277], ["Ir", 4.527, 1.376, 34.277], ["Ir", 4.527, 4.095, 34.277], ["Ir", 4.527, 6.814, 34.277], ["Ir", 2.172, 0.017, 34.277], ["Ir", 2.172, 2.736, 34.277], ["Ir", 2.172, 5.455, 34.277], ["Ir", 6.882, 0.017, 34.277], ["Ir", 6.882, 2.736, 34.277], ["Ir", -2.537, 5.455, 34.277], ["Ir", 0.603, 0.017, 36.497], ["Ir", 0.603, 2.736, 36.497], ["Ir", 0.603, 5.455, 36.497], ["Ir", 5.312, 0.017, 36.497], ["Ir", 5.312, 2.736, 36.497], ["Ir", 5.312, 5.455, 36.497], ["Ir", -1.752, 6.814, 36.497], ["Ir", 2.957, 1.376, 36.497], ["Ir", 2.957, 4.095, 36.497], ["Ir", 2.957, 6.814, 36.497], ["Ir", 7.666, 1.376, 36.497], ["Ir", -1.752, 4.095, 36.497], ["Ir", -0.738, 1.315, 15.737], ["Ir", -0.689, 4.102, 15.56], ["Ir", -0.909, 6.847, 15.239], ["Ir", 3.875, 1.311, 15.408], ["Ir", 3.926, 4.077, 15.522], ["Ir", 3.885, 6.801, 15.261], ["Ir", 1.575, 0.046, 15.333], ["Ir", 1.584, 2.704, 15.31], ["Ir", 1.698, 5.362, 15.206], ["Ir", 6.298, 0.018, 15.407], ["Ir", 6.263, 2.756, 15.507], ["Ir", -3.148, 5.467, 15.419], ["Ir", -1.556, 2.723, 13.264], ["Ir", -1.57, 5.402, 13.164], ["Ir", 3.133, 0.017, 13.062], ["Ir", 3.168, 2.716, 13.123], ["Ir", 3.167, 5.425, 13.054], ["Ir", 7.844, 0.025, 13.158], ["Ir", 0.776, 1.377, 13.127], ["Ir", 0.791, 4.063, 13.098], ["Ir", 0.789, 6.81, 13.115], ["Ir", 5.508, 1.371, 13.2], ["Ir", 5.506, 4.079, 13.205], ["Ir", -3.921, 6.8, 13.128], ["Ir", 7.063, 4.063, 10.932], ["Ir", -2.36, 6.783, 10.91], ["Ir", 2.355, 1.371, 10.9], ["Ir", 2.355, 4.067, 10.898], ["Ir", 2.355, 6.801, 10.91], ["Ir", 7.068, 1.366, 10.934], ["Ir", -0.014, 2.714, 10.915], ["Ir", -0.008, 5.431, 10.918], ["Ir", 4.718, 0.007, 10.916], ["Ir", 4.727, 2.719, 10.924], ["Ir", 4.723, 5.435, 10.911], ["Ir", -0.001, 0.005, 10.923], ["Ir", -2.531, 5.502, 27.517], ["Ir", 2.145, 0.044, 27.647], ["Ir", 2.169, 2.796, 27.604], ["Ir", 2.147, 5.45, 27.333], ["Ir", 2.144, 8.122, 27.659], ["Ir", 6.854, 2.741, 27.508], ["Ir", -0.139, 4.088, 27.575], ["Ir", -0.168, 6.838, 27.747], ["Ir", 4.572, 1.344, 27.583], ["Ir", 4.479, 4.11, 27.649], ["Ir", 4.494, 6.852, 27.617], ["Ir", -0.169, 1.401, 27.687], ["Ir", -1.752, 4.097, 29.778], ["Ir", -1.762, 6.808, 29.859], ["Ir", 2.96, 1.381, 29.875], ["Ir", 2.937, 4.098, 29.879], ["Ir", 2.958, 6.796, 29.872], ["Ir", 7.656, 1.378, 29.837], ["Ir", 0.609, 2.734, 29.876], ["Ir", 0.61, 5.461, 29.879], ["Ir", 5.327, 0.027, 29.918], ["Ir", 5.299, 2.744, 29.827], ["Ir", 5.31, 5.451, 29.816], ["Ir", 0.601, 0.007, 29.881], ["Ir", -0.976, 2.743, 32.075], ["Ir", -0.97, 5.445, 32.079], ["Ir", 3.742, 0.012, 32.084], ["Ir", 3.747, 2.738, 32.078], ["Ir", 3.747, 5.449, 32.08], ["Ir", 8.451, 0.021, 32.076], ["Ir", 1.386, 1.375, 32.082], ["Ir", 1.375, 4.096, 32.088], ["Ir", 1.396, 6.81, 32.092], ["Ir", 6.102, 1.388, 32.085], ["Ir", 6.104, 4.095, 32.067], ["Ir", -3.322, 6.803, 32.078], ["Ti", 2.371, 2.092, 23.039], ["N", -0.854, 2.596, 19.026], ["Ti", -0.267, 0.926, 20.185], ["N", 0.395, 4.303, 17.394], ["Ti", -1.764, 3.16, 20.686], ["Ti", 3.225, 1.552, 25.603], ["N", 3.936, 5.965, 18.45], ["Ti", 5.386, 4.719, 18.421], ["Ti", -0.695, 2.561, 25.452], ["N", 0.449, 7.258, 21.38], ["N", 2.649, 0.061, 24.321], ["N", 2.619, 3.131, 18.794], ["Ti", -1.888, 7.828, 17.771], ["Ti", -0.552, 8.009, 23.075], ["N", -0.09, 4.314, 24.307], ["Ti", 2.857, 6.764, 25.271], ["Ti", 0.794, 7.666, 19.339], ["N", 6.745, 2.851, 25.392], ["Ti", 2.474, 4.761, 17.788], ["Ti", 1.006, 5.778, 22.871], ["Ti", 4.166, 2.265, 17.568], ["Ti", 0.752, 2.313, 17.792], ["Ti", -2.866, 6.333, 23.766], ["N", 4.675, 6.521, 24.343], ["N", -2.032, 6.774, 21.911], ["Ti", 4.135, 2.448, 20.316], ["N", 5.923, 2.395, 21.007], ["N", 1.074, 2.016, 24.596], ["N", 3.773, 3.22, 24.359], ["Ti", -1.425, 4.456, 18.085], ["Ti", 7.227, 1.38, 17.86], ["N", -3.032, 5.961, 17.43], ["N", -2.436, 5.677, 25.488], ["N", 8.301, 1.593, 21.982], ["Ti", 1.788, 3.962, 20.564], ["Ti", 4.867, 7.327, 17.479], ["N", 5.816, 4.568, 23.047], ["N", 1.34, 1.933, 21.272], ["Ti", -0.438, 5.799, 25.492], ["N", 5.795, 1.059, 23.408], ["Ti", 0.097, 3.001, 22.74], ["N", 1.585, 5.638, 19.542], ["Ti", 2.315, 0.319, 20.685], ["Ti", -0.834, 5.914, 20.603], ["N", -0.241, 4.359, 21.437], ["Ti", 0.441, 6.339, 17.093], ["N", -0.79, 6.393, 18.667], ["N", 0.808, 6.971, 24.464], ["Ti", 0.726, 0.083, 25.424], ["N", -2.582, 4.819, 19.84], ["Ti", 1.846, 3.937, 25.102], ["N", 1.203, 0.461, 18.72], ["Ti", 6.307, 0.969, 25.27], ["Ti", 4.13, 7.96, 22.847], ["Ti", 3.711, 5.02, 23.069], ["N", 7.351, 0.18, 19.703], ["N", 3.907, 4.52, 20.923], ["Ti", 6.562, 0.533, 21.617], ["N", 8.194, 0.564, 24.827], ["N", 2.734, 6.797, 22.427], ["N", 6.082, 2.95, 17.682], ["N", 1.325, 8.058, 17.44], ["Ti", 5.166, 2.673, 22.85], ["N", 1.963, 4.028, 22.738], ["Ti", 5.507, 4.301, 25.36], ["Ti", 5.807, 5.577, 21.265], ["N", 5.039, 7.377, 21.008], ["Ti", 3.279, 6.389, 20.267], ["N", 3.729, 1.373, 21.864], ["N", 3.852, 0.849, 19.161]]}, "run_times": ["r²SCAN relaxation of a bulk crystal, in our DFT code (1 atoms): 6 s on 8 vCPUs (AMD EPYC).", "r²SCAN relaxation of the bulk crystals on their common plane lattice, in our DFT code (1 atoms): 9 s on 8 vCPUs (AMD EPYC).", "melting and quenching of the film with the learned potentials PET-MAD-XS and PET-MAD (190 atoms): 1,446 s on 16 vCPUs (AMD EPYC).", "r²SCAN relaxation of the stack, in our DFT code, 3 runs (190 atoms): 68 to 136 s each on one H200.", "r²SCAN single point, in our DFT code, 26 runs (48 to 190 atoms): 40 to 332 s each on one H200.", "search for the weakest rigid cut with the learned potentials PET-MAD-XS and PET-MAD, 3 runs (190 atoms): 125 to 236 s each on 16 vCPUs (AMD EPYC, Intel Xeon).", "r²SCAN single point, in our DFT code, 3 runs (60 to 142 atoms): 79 to 180 s each on one H100.", "r²SCAN single point, in our DFT code, in which at least one calculation stopped for want of memory, 7 runs: 588 to 845 s each on 16 vCPUs (AMD EPYC).", "r²SCAN relaxation of one of the parted halves, in our DFT code, 4 runs (48 to 142 atoms): 12 to 48 s each on one H200.", "PBEsol relaxation of a bulk crystal, in our DFT code (1 atoms): 5 s on 8 vCPUs (AMD EPYC).", "PBEsol single point, in our DFT code, 8 runs (48 to 190 atoms): 21 to 73 s each on one H200.", "RPBE relaxation of a bulk crystal, in our DFT code (1 atoms): 5 s on 8 vCPUs (AMD EPYC).", "RPBE single point, in our DFT code, 9 runs (48 to 190 atoms): 23 to 80 s each on one H200.", "PBEsol single point, in our DFT code (130 atoms): 114 s on one H100.", "r²SCAN transmission in our DFT code, 3 runs (310 atoms): 194 to 457 s each on one H200.", "PBEsol transmission in our DFT code (310 atoms): 165 s on one H200.", "LAK transmission in our DFT code (310 atoms): 197 s on one H200.", "transmission in our DFT code, with no result as it ran out of memory: 162 s on one H200.", "PBEsol+SOC transmission in our DFT code, in which at least one calculation stopped for want of memory: 5 s on 32 vCPUs (AMD EPYC).", "PBEsol+SOC transmission in our DFT code (310 atoms): 1,602 s on one H100.", "r²SCAN relaxation of one of the parted halves, in our DFT code (48 atoms): 177 s on 16 vCPUs (AMD EPYC).", "r²SCAN relaxation of one of the parted halves, in our DFT code (106 atoms): 72 s on one H100."]}